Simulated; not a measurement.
{"formula": "SrCaSi4", "space_group": "I-4m2", "property": "plasma frequency and Fermi velocity", "method": {"name": "r²SCAN", "program": "The DFT code and BoltzTraP2 26.3.1", "known_error": "In our tests on 28 metals, its plasma frequencies missed the measured ones by 13% in the median and were mostly too high, most of all in the magnets Fe and FeSn, at 1.7 and 2.6 times the measured."}, "notes": ["BoltzTraP2 interpolated the bands from 387 irreducible k-points. The sums over the Fermi surface are at 300 K, without spin–orbit coupling. The plasma frequency is Drude's, unscreened. All electrons are taken to have one mean free path λ, which isn't calculated. Correlations that make electrons heavier are left out."], "caution": "The crystal's structure or ground state is in some doubt; see the notes after the results.", "structure": {"cell": {"a": 4.357, "c": 13.663}, "sites": [["Sr", "2a", 0, 0, 0], ["Ca", "2c", 0, 0.5, 0.25], ["Si", "4e", 0, 0, 0.4143], ["Si", "4f", 0, 0.5, 0.6665]], "relaxed_in": "r²SCAN", "starting_structure": "a calculated one from the Alexandria database"}, "values": {"plasma_frequency_eV": 3.8, "rms_fermi_velocity_1e5_m_per_s": 6.65, "resistivity_times_mean_free_path_1e-16_ohm_m2": 23.7, "lowest_plasma_frequency_eV": 2.96, "highest_plasma_frequency_eV": 4.15, "resistivity_times_mean_free_path_along_best_axis_1e-16_ohm_m2": 20.7, "resistivity_times_mean_free_path_along_worst_axis_1e-16_ohm_m2": 33.6}, "ground_state": {"method": "r²SCAN", "program": "dft", "energy_above_hull_meV_per_atom": 24, "magnetic_order": "none"}, "notes_on_the_results": {"notes": ["The plasma frequency is 4.15 eV in the ab plane and 2.96 along c, with a root mean square of 3.80. On their own k-mesh, these sums have 0.27 states per eV and atom at the Fermi level.", "The resistivity times λ is 20.7 × 10⁻¹⁶ Ω m² in the ab plane and 33.6 along c, with a harmonic mean of 23.7.", "The remaining notes are on the crystal's structure and ground state.", "Another structure of this formula, one from the Materials Project in space group P-3m1, lies 8 meV per atom below the crystal."]}, "run_times": {"this_property": ["r²SCAN single point with band energies, 2 runs (6 atoms, 400 k-points): 18 s (bands at 65 k-points) and 23 s (bands at 161 k-points) on 4 vCPUs (Intel Xeon).", "r²SCAN single point with band energies, 3 runs (6 atoms, 400 k-points): from 6 s to 7 s (both of those: bands at 320 k-points) on 16 vCPUs (AMD EPYC), summing to 20 s.", "BoltzTraP2, band interpolation and Boltzmann transport, 3 runs (6 atoms, 4 bands): from 8 s (387 irreducible k-points) to 14 s (161 irreducible k-points) on 4 vCPUs (Intel Xeon), summing to 33 s.", "Together these used 10 vCPU-minutes."]}}